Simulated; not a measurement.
{"formula": "Sr3Sn2O7", "space_group": "I4/mmm", "property": "electric field gradients and quadrupole couplings", "method": {"name": "r²SCAN", "program": "dft", "known_error": "In our tests on 74 crystals, 83 quadrupole couplings of various elements lay typically 10% from the measured ones, and within 25% four times in five, though small ones can be far off."}, "notes": ["The gradients are for atoms at rest. Vzz is the tensor's principal value of largest size. A coupling is the size of eQVzz/h, for the isotope's tabulated quadrupole moment Q (Stone, IAEA, INDC(NDS)-0833, 2021). A site's number counts its element's sites in the structure's order.", "Spin–orbit coupling is left out, which can move the gradients at and beside Sn. In our tests it moved some heavy elements' by next to nothing, and Bi's in Bi₂Se₃ by over half.", "The remaining notes are on the crystal's structure and ground state.", "The gap in r²SCAN is typically 20 to 30% too narrow, by our tests."], "structure": {"cell": {"a": 4.063, "c": 20.671}, "sites": [["Sr", "2a", 0, 0, 0], ["Sr", "4e", 0, 0, 0.1857], ["Sn", "4e", 0, 0, 0.4011], ["O", "2b", 0, 0, 0.5], ["O", "4e", 0, 0, 0.3021], ["O", "8g", 0, 0.5, 0.097]], "relaxed_in": "r²SCAN", "starting_structure": "a calculated one from the Alexandria database"}, "values": {"sites": {"Sr1": {"Vzz_1e21_V_per_m2": 0.9, "asymmetry": 0.0, "isotope": "87Sr", "quadrupole_coupling_size_MHz": 6.65, "highest_NQR_line_MHz": 1.11}, "Sr2": {"Vzz_1e21_V_per_m2": -6.7, "asymmetry": 0.0, "isotope": "87Sr", "quadrupole_coupling_size_MHz": 49.4, "highest_NQR_line_MHz": 8.23}, "Sn": {"Vzz_1e21_V_per_m2": -3.69, "asymmetry": 0.0}, "O1": {"Vzz_1e21_V_per_m2": 8.97, "asymmetry": 0.0, "Vzz_axis": "along c (towards a neighbouring Sn)", "isotope": "17O", "quadrupole_coupling_size_MHz": 5.55, "highest_NQR_line_MHz": 1.67}, "O2": {"Vzz_1e21_V_per_m2": 4.33, "asymmetry": 0.0, "Vzz_axis": "along c (towards a neighbouring Sn)", "isotope": "17O", "quadrupole_coupling_size_MHz": 2.68, "highest_NQR_line_MHz": 0.805}, "O3": {"Vzz_1e21_V_per_m2": 8.43, "asymmetry": 0.09, "Vzz_axis": "at right angles to c (towards a neighbouring Sn)", "isotope": "17O", "quadrupole_coupling_size_MHz": 5.22, "highest_NQR_line_MHz": 1.56}}}, "ground_state": {"method": "r²SCAN", "program": "dft", "energy_above_hull_meV_per_atom": 14, "magnetic_order": "none"}, "notes_on_the_results": {"notes": ["By Löwdin's projections, O1's p orbital along the axis of Vzz holds 1.54 electrons, and the two across it 1.78 each on average; O2's p orbital along the axis of Vzz holds 1.59 electrons, and the two across it 1.72 each on average; O3's p orbital along the axis of Vzz holds 1.55 electrons, and the two across it 1.78 each on average. These counts move charge from anions to cations, so they compare only between sites with like neighbours, and to about 0.03 electron. In our tests such counts followed large changes of a gradient, but not always those of about 10%.", "The remaining notes are on the crystal's structure and ground state.", "Another structure of this formula, one from the Materials Project in space group Cmcm, lies 13 meV per atom below the crystal."]}, "run_times": {"this_property": ["r²SCAN single point with electric field gradients (12 atoms, 243 k-points): 7 s on 4 vCPUs (AMD EPYC).", "r²SCAN single point (12 atoms, 243 k-points): 9 s on 4 vCPUs (AMD EPYC).", "Together these used 64 vCPU-seconds."]}}